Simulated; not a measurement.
{"formula": "CuVTe2", "space_group": "P2_1/m", "property": "magnetic moments under pressure", "method": {"name": "r²SCAN, from cells of slightly less and more volume with the shape and atoms relaxed, at 0 K", "program": "dft", "known_error": "In our tests of r²SCAN on three strongly magnetic metals, the net moment's fall with pressure was within 12% of the measured one in two of them, but three times too small in YFe₂, and in 29 crystals whose d ln m/d ln V was 1 or more, another meta-GGA found no magnetic order in half, and typically differed by a factor of two in the rest."}, "notes": ["The values leave out spin–orbit coupling.", "The remaining notes are on the crystal's structure and ground state.", "r²SCAN can give a metal moments that are too large, or that the real one lacks, and can choose the wrong order."], "caution": "The crystal's structure or ground state is in some doubt; see the notes after the results.", "structure": {"cell": {"a": 6.804, "b": 4.039, "c": 7.08, "beta": 108.71}, "sites": [["Cu", "2e", 0.1029, 0.25, 0.095], ["V", "2e", 0.299, 0.25, 0.5043], ["Te", "2e", 0.5067, 0.25, 0.2398], ["Te", "2e", 0.9904, 0.25, 0.7078]], "relaxed_in": "r²SCAN", "starting_structure": "a calculated one from the Alexandria database"}, "values": {"log_moment_slope_with_log_volume": 0.54, "hydrostatic_bulk_modulus_GPa": 55.0}, "ground_state": {"method": "r²SCAN", "program": "dft", "energy_above_hull_meV_per_atom": 6, "magnetic_order": "ferromagnetic", "kind_of_order_is_decided_in_this_method": false}, "notes_on_the_results": {"notes": ["With 2% less and more volume (steps of 0.02 in ln V), and the shape and atoms relaxed, in the same magnetic order, the pressure changes by +1.15 and −1.05 GPa, which is a bulk modulus of 55.0 GPa. Each 1% of volume changes a by 0.42%, b by 0.30% and c by 0.35%, and the angles too.", "The integral of the spin density's size, which is 0.72 μB per atom, changes by −1.07% when squeezed and by +1.09% when stretched, so d ln m/d ln V is 0.54. The net moment changes by +0.001 and 0.000 μB per formula unit.", "The remaining notes are on the crystal's structure and ground state.", "The magnetic order is undecided, since the lowest states are too close to rank with confidence.", "Spin–orbit coupling takes the ground state's density of states at the Fermi level from 0.14 to 0.19 per eV per atom."]}, "run_times": {"this_property": ["r²SCAN relaxation in a fixed cell, 7 runs (8 atoms, 480 k-points, spin-polarised): from 63 s (3 steps) to 90 s (4 steps) on 16 vCPUs (Intel Xeon), summing to 8.7 min."]}}